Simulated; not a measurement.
{"formula": "ScCr6GaGe5", "space_group": "Pm", "property": "electric field gradients and quadrupole couplings", "method": {"name": "r²SCAN", "program": "dft", "known_error": "In our tests on 74 crystals, none a known magnet or with a U, 83 quadrupole couplings lay typically 10% from the measured ones, but small ones can be far off, and in four salts with nearly degenerate d orbitals Fe's Mössbauer splittings were mostly 1.6 to 3 times too large."}, "notes": ["The gradients are for atoms at rest. Vzz is the tensor's principal value of largest size. A coupling is the size of eQVzz/h, for the isotope's tabulated quadrupole moment Q (Stone, IAEA, INDC(NDS)-0833, 2021). A site's number counts its element's sites in the structure's order.", "The gradients are those of the magnetic state, whose order, uneven filling of the orbitals or slight distortion can give a site a gradient or an asymmetry that the structure's symmetry forbids. Where it makes a site's atoms differ, the largest is given. An NQR line leaves out the hyperfine field of that order, which would split it.", "The remaining notes are on the crystal's structure and ground state.", "r²SCAN puts the magnetic metals Cr, Fe and Co too low in energy beside many of their compounds, so one that has been made can seem unstable, most of all where that element is among its competing phases.", "r²SCAN can give a metal moments that are too large, or that the real one lacks, and can choose the wrong order.", "r²SCAN's large moments on Cr made several metals' volumes over 5% too large in our tests."], "caution": "The crystal's structure or ground state is in some doubt; see the notes after the results.", "values": {"sites": {"Sc": {"Vzz_1e21_V_per_m2": 0.98, "asymmetry": 0.15, "isotope": "45Sc", "quadrupole_coupling_size_MHz": 5.21, "highest_NQR_line_MHz": 1.11}, "Cr1": {"Vzz_1e21_V_per_m2": -3.78, "asymmetry": 0.12, "isotope": "53Cr", "quadrupole_coupling_size_MHz": 13.7, "highest_NQR_line_MHz": 6.88}, "Cr2": {"Vzz_1e21_V_per_m2": -3.51, "asymmetry": 0.45, "isotope": "53Cr", "quadrupole_coupling_size_MHz": 12.7, "highest_NQR_line_MHz": 6.58}, "Cr3": {"Vzz_1e21_V_per_m2": -3.84, "asymmetry": 0.15, "isotope": "53Cr", "quadrupole_coupling_size_MHz": 13.9, "highest_NQR_line_MHz": 7.0}, "Ga": {"Vzz_1e21_V_per_m2": -14.0, "asymmetry": 0.22, "Vzz_axis": "along b", "isotope": "69Ga", "quadrupole_coupling_size_MHz": 57.9, "highest_NQR_line_MHz": 29.2}, "Ge1": {"Vzz_1e21_V_per_m2": -11.9, "asymmetry": 0.26, "isotope": "73Ge", "quadrupole_coupling_size_MHz": 56.5, "highest_NQR_line_MHz": 9.36}, "Ge2": {"Vzz_1e21_V_per_m2": -12.1, "asymmetry": 0.3, "isotope": "73Ge", "quadrupole_coupling_size_MHz": 57.5, "highest_NQR_line_MHz": 9.52}, "Ge3": {"Vzz_1e21_V_per_m2": -11.7, "asymmetry": 0.29, "isotope": "73Ge", "quadrupole_coupling_size_MHz": 55.3, "highest_NQR_line_MHz": 9.15}, "Ge4": {"Vzz_1e21_V_per_m2": 1.84, "asymmetry": 0.63, "isotope": "73Ge", "quadrupole_coupling_size_MHz": 8.72, "highest_NQR_line_MHz": 1.41}}}, "structure": {"cell": {"a": 5.191, "b": 8.312, "c": 5.271, "beta": 119.11}, "sites": [["Sc", "1a", 0, 0, 0], ["Cr", "2c", 0.0174, 0.2464, 0.5151], ["Cr", "2c", 0.474, 0.2485, 0.0021], ["Cr", "2c", 0.5024, 0.2472, 0.4849], ["Ga", "1b", 0.6861, 0.5, 0.3325], ["Ge", "1a", 0.3476, 0, 0.6761], ["Ge", "1a", 0.6749, 0, 0.3272], ["Ge", "1b", 0.3451, 0.5, 0.6696], ["Ge", "2c", 0.9771, 0.3421, 0.0013]], "relaxed_in": "r²SCAN", "starting_structure": "a calculated one, made by putting other elements into a structure from the Materials Project or the Crystallography Open Database and relaxing it with the learned potential PET-OMat"}, "ground_state": {"method": "r²SCAN", "program": "dft", "energy_above_hull_meV_per_atom": 16, "magnetic_order": "antiferromagnetic"}, "notes_on_the_results": {"notes": ["By Löwdin's projections, Ga's p orbital along the axis of Vzz holds 0.97 electrons, and the two across it 0.64 each on average. These counts move charge from anions to cations, so they compare only between sites with like neighbours, and to about 0.03 electron. In our tests such counts followed large changes of a gradient, but not always those of about 10%.", "At Sc, Cr1, Cr2, Cr3, Ge1, Ge2, Ge3 and Ge4, a coarser mesh of k-points may change the gradient by up to a quarter, or by 0.04 × 10²¹ V/m² where it is small.", "The remaining notes are on the crystal's structure and ground state.", "The crystal's relaxation began in space group P-6m2 with 13 atoms in the primitive cell, and didn't keep that symmetry.", "A non-collinear magnetic order, of which none was calculated, is likely to be lower."]}, "run_times": {"this_property": ["r²SCAN single point with electric field gradients, 2 runs (26 atoms, spin-polarised): 2.0 min (144 k-points) and 2.9 min (240 k-points) on 16 vCPUs (AMD EPYC).", "r²SCAN single point (26 atoms, 224 k-points, spin-polarised): 3.0 min on 16 vCPUs (AMD EPYC).", "Together these used 2.1 vCPU-hours."]}}